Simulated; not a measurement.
{"formula": "Ti3Rh", "space_group": "Cmcm", "property": "magnetic moments under pressure", "method": {"name": "r²SCAN, from cells of slightly less and more volume with the shape and atoms relaxed, at 0 K", "program": "dft", "known_error": "In our tests of r²SCAN on three strongly magnetic metals, the net moment's fall with pressure was within 12% of the measured one in two of them, but three times too small in YFe₂, and in 29 crystals whose d ln m/d ln V was 1 or more, another meta-GGA found no magnetic order in half, and typically differed by a factor of two in the rest."}, "notes": ["The remaining notes are on the crystal's structure and ground state.", "r²SCAN can give a metal moments that are too large, or that the real one lacks, and can choose the wrong order."], "caution": "The crystal's structure or ground state is in some doubt; see the notes after the results.", "values": {"log_moment_slope_with_log_volume": 3.07, "hydrostatic_bulk_modulus_GPa": 148}, "structure": {"cell": {"a": 6.395, "b": 8.88, "c": 4.422}, "sites": [["Ti", "4c", 0, 0.1096, 0.25], ["Ti", "8g", 0.2417, 0.3755, 0.25], ["Rh", "4c", 0, 0.6284, 0.25]], "relaxed_in": "r²SCAN", "starting_structure": "a calculated one from the Open Quantum Materials Database"}, "ground_state": {"method": "r²SCAN", "program": "dft", "energy_above_hull_meV_per_atom": 32, "magnetic_order": "antiferromagnetic"}, "notes_on_the_results": {"notes": ["With 2% less and more volume (steps of 0.02 in ln V), and the shape and atoms relaxed, in the same magnetic order, the pressure changes by +3.08 and −2.84 GPa, which is a bulk modulus of 148 GPa. Each 1% of volume changes a by 0.37%, b by 0.35% and c by 0.28%.", "The integral of the spin density's size, which is 0.43 μB per atom, changes by −6.28% when squeezed and by +6.00% when stretched, so d ln m/d ln V is 3.07.", "The remaining notes are on the crystal's structure and ground state.", "Another structure of this formula, one built by analogy with a form of Ti₃Ru, in space group Immm, lies 7 meV per atom below the crystal."]}, "run_times": {"this_property": ["r²SCAN relaxation in a fixed cell, 6 runs (16 atoms, 336 k-points, spin-polarised): from 38 s (1 step) to 59 s (4 steps) on 16 vCPUs (AMD EPYC), summing to 4.7 min."]}}